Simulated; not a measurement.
{"formula": "V3Te", "space_group": "Pm-3n", "property": "relaxed structure and formation energy", "method": {"name": "r²SCAN", "program": "dft", "known_error": "On compounds other than oxides and halides in our tests, it missed measured formation enthalpies by 0.06 eV per atom and volumes by 1.6% on average. Its competing phases and elements may have used any of our builds. Put on one zero, their energies agreed within 0.13 meV per atom in nine of ten, but about one magnetic run in fifty ended in another state."}, "notes": ["A learned potential took the relaxation's first steps, and DFT finished it. No distortion of lower symmetry was looked for, except any that an order of spins or orbitals brings, so the crystal may be unstable against one.", "The values with spin–orbit coupling rest on a further run, with no atom moved. All the others leave it out.", "The hull is built from a list of measured and predicted phases of these elements, in the same method. Most of those were relaxed by a learned potential and then loosely by DFT, which in a few left the potential's cell as it was.", "In our tests the cohesive energies of 22 transition metals missed by 0.4 eV per atom on average, and a compound carries its elements' errors in proportion.", "The states at the Fermi level are averaged over about 0.1 eV.", "The formation energy is relative to bcc V and trigonal Te.", "Our list of phases has no other structure of this formula, so none was compared."], "values": {"formation_energy_eV_per_atom": -0.187, "energy_above_hull_meV_per_atom": 130, "cohesive_energy_eV_per_atom": 4.26, "band_gap_eV": 0.0, "states_at_fermi_level_per_eV_per_atom": 0.61, "unenhanced_sommerfeld_coefficient_mJ_per_K2_per_mol_of_atoms": 1.45, "density_g_per_cm3": 8.0, "volume_Å3_per_atom": 14.55, "magnetic_order": "none", "formation_energy_with_spin_orbit_eV_per_atom": -0.179, "band_gap_with_spin_orbit_eV": 0.0, "states_at_fermi_level_with_spin_orbit_per_eV_per_atom": 0.62, "dimensions_of_bonding": 3, "is_polar": false, "nearest_neighbours_Å": {"V–V": 2.44, "V–Te": 2.73}, "neighbours": {"V": "10 V (2 at 2.44 and 8 at 2.99 Å) and 4 Te at 2.73 Å", "Te": "12 V at 2.73 Å [TeV₁₂ icosahedron]"}, "lowest_mixture_of_other_formulas": [{"formula": "VTe", "space_group": "P6_3/mmc", "share_of_atoms": 0.5, "formation_energy_eV_per_atom": -0.635, "structure_is_from": "the Materials Project"}, {"formula": "V", "share_of_atoms": 0.5}], "energy_above_that_mixture_meV_per_atom": 130}, "structure": {"cell": {"a": 4.882}, "sites": [["V", "6c", 0.25, 0, 0.5], ["Te", "2a", 0, 0, 0]], "relaxed_in": "r²SCAN", "before_relaxation": {"source": "a calculated one from the Alexandria database", "space_group": "Pm-3n", "cell": {"a": 4.911}, "sites": [["V", "6c", 0.25, 0, 0.5], ["Te", "2a", 0, 0, 0]]}}, "notes_on_the_results": {"notes": ["Through its 4 Te, V shares edges with 10 V, and corners with 24 V (V–Te–V 114 to 180°).", "The relaxed crystal is itself among the listed phases, one built by analogy with a form of Nb₃Te.", "No lower state came from starting with parallel or opposed spins."]}, "run_times": {"relaxation_and_ground_state": ["The learned potential PET-OMat, first guess at the structure, which DFT may not use (8 atoms): 6 s on 4 vCPUs (AMD EPYC).", "r²SCAN single point, 10 runs: from 4 s (8 atoms, 686 k-points) to 29 s (16 atoms, 250 k-points, spin-polarised, light settings) on 4 vCPUs, summing to 1.9 min.", "r²SCAN single point (16 atoms, 6×6×6 k-mesh, spin-polarised, light settings): 10 s on 16 vCPUs (AMD EPYC).", "r²SCAN relaxation (8 atoms, 500 k-points, 6 steps): 7 s on 4 vCPUs (AMD EPYC 9R45).", "r²SCAN single point with band energies (8 atoms, 500 k-points, bands at 85 k-points): 11 s on 4 vCPUs (Intel Xeon 6975P-C).", "r²SCAN single point with density of states (8 atoms, 256 k-points, 2,048-point k-mesh for the density of states): 17 s on 4 vCPUs (Intel Xeon).", "r²SCAN+SOC single point with density of states (8 atoms, 256 k-points, 2,048-point k-mesh for the density of states): 36 s on 4 vCPUs (Intel Xeon 6975P-C).", "Together these used 15 vCPU-minutes."]}}